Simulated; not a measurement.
{"formula": "ZrSiO4", "space_group": "I4_1/amd", "property": "pair of antisites", "of": {"defect": "Si and Zr on each other's sites", "charge": 0}, "method": {"name": "r²SCAN supercell, relaxed in a fixed cell", "program": "dft", "known_error": "It wasn't checked against measurement; in seven tests a larger cell changed it by up to 0.34 eV, and may change it by more where the two atoms aren't neighbours or leave their sites."}, "notes": ["Two nearby atoms of unlike elements, from among Si and Zr, were exchanged in a supercell of 96 atoms that repeats every 11.1 Å, and all atoms were relaxed in the fixed cell.", "Only the neutral defect was calculated, though in a crystal with a gap a charged one may cost less.", "The remaining notes are on the crystal's structure and ground state.", "The gap in r²SCAN is typically 20 to 30% too narrow, by our tests."], "structure": {"origin_choice": 2, "cell": {"a": 6.624, "c": 5.988}, "sites": [["Zr", "4a", 0, 0.75, 0.125], ["Si", "4b", 0, 0.25, 0.375], ["O", "16h", 0, 0.066, 0.1959]], "relaxed_in": "r²SCAN", "starting_structure": "a measured one from the Crystallography Open Database"}, "values": {"energy_to_exchange_two_nearby_atoms_eV": 7.73}, "ground_state": {"method": "r²SCAN", "program": "dft", "energy_above_hull_meV_per_atom": 0, "magnetic_order": "none"}, "notes_on_the_results": {"notes": ["The pair is Si–Zr (2.99 Å), whose exchange takes 7.73 eV.", "The mean distance to the atoms that were nearest to each site goes from 1.62 to 1.98 Å with Zr on Si's site and from 2.21 to 2.20 Å with Si on Zr's site. The distances that shorten by 0.4 Å or more, to under 3.6 Å, are 1 O–Si from 2.14 to 1.69 Å, 2 O–Si from 2.28 to 1.75 Å, 1 Si–Zr from 3.63 to 3.04 Å, 2 O–Zr from 3.55 to 2.69 Å, 1 Si–Zr from 3.63 to 3.22 Å, 1 Si–Si from 3.63 to 3.16 Å and 4 more, which may include new bonds. Besides, 1 Si and 1 O move by 0.7 to 0.9 Å.", "The crystal's gap in r²SCAN is 5.24 eV, and the swap leaves 2.0 electrons in it, about 0.3 eV above the valence band, and 2.0 empty states in it, about 4.9 eV above the valence band. Further empty levels lie down to about 0.2 eV under the conduction band, and further filled levels lie up to about 0.1 eV above the valence band.", "A learned potential (PET-OMat) gave DFT its first guess. It also pushed the atoms around this pair to look for other minima, and the lowest that it reached in that way led DFT to the form that counts. Also relaxed: the same pair from its first guess, 0.46 eV higher."]}, "run_times": {"this_property": ["The learned potential PET-OMat, relaxations of a supercell with an antisite pair (96 atoms, 1 defect position): 1.9 min on 16 vCPUs (AMD EPYC).", "r²SCAN relaxation in a fixed cell, 3 runs (96 atoms, 2×2×2 k-mesh): from 87 s to 2.3 min (both of those: 7 steps) on 16 vCPUs (AMD EPYC), summing to 6.1 min.", "r²SCAN single point, 5 runs (96 atoms): from 52 s to 77 s (both of those: 2×2×2 k-mesh, spin-polarised) on 16 vCPUs (AMD EPYC), summing to 5.3 min.", "r²SCAN single point, 2 runs (12 atoms): 2 s (4×4×4 k-mesh) and 3 s (6×6×6 k-mesh) on 4 vCPUs (AMD EPYC).", "Together these used 3.5 vCPU-hours.", "Its runs, timed or not, include those on the perfect crystal."]}}